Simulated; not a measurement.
{"formula": "Mn3Ta2O8", "space_group": "I4_1/a", "property": "band gap and magnetic moments under pressure", "method": {"name": "r²SCAN+U (U = 1.7 eV on Mn), from cells of slightly less and more volume with the shape and atoms relaxed, at 0 K", "program": "dft", "known_error": "In our tests of r²SCAN on nine mostly stiff crystals without moments, the gap's dE/d ln V was on average 1.0 eV from the measured one and its dE/dP 7 meV per GPa, though a soft crystal's error per GPa can be many times that, and those tests say nothing of a magnet's slopes."}, "notes": ["The slopes leave out spin–orbit coupling, which can change them.", "The remaining notes are on the crystal's structure and ground state.", "A real form can lie above another if it is made at high pressure or temperature. DFT can also misrank two forms, as r²SCAN puts rutile above anatase, and hcp Co above bcc.", "In our tests on oxides of divalent Mn or Ni, the gap in r²SCAN with a U was mostly too narrow, by up to 1.8 eV.", "r²SCAN+U can choose the wrong magnetic order, or give one to a crystal that really has none."], "caution": "Some of these results are doubtful; see the notes after them.", "structure": {"origin_choice": 2, "cell": {"a": 11.274, "c": 9.83}, "sites": [["Mn", "4a", 0, 0.25, 0.125], ["Mn", "4b", 0, 0.25, 0.625], ["Mn", "16f", 0.1156, 0.0443, 0.4065], ["Ta", "16f", 0.0762, 0.0549, 0.8705], ["O", "16f", 0.0374, 0.3968, 0.0194], ["O", "16f", 0.0504, 0.3785, 0.466], ["O", "16f", 0.062, 0.4472, 0.7534], ["O", "16f", 0.1777, 0.4609, 0.2454]], "relaxed_in": "r²SCAN+U (U = 1.7 eV on Mn)", "starting_structure": "a measured one from the Crystallography Open Database"}, "values": {"gap_slope_with_pressure_meV_per_GPa": null, "gap_slope_with_log_volume_eV": null, "least_direct_gap_slope_with_log_volume_eV": null, "log_moment_slope_with_log_volume": 0.08, "hydrostatic_bulk_modulus_GPa": 136}, "ground_state": {"method": "r²SCAN+U", "program": "dft", "energy_above_hull_meV_per_atom": 24, "band_gap_eV": 2.91, "band_gap_with_spin_orbit_eV": 2.88, "magnetic_order": "antiferromagnetic"}, "notes_on_the_results": {"notes": ["With 2% less and more volume (steps of 0.02 in ln V), and the shape and atoms relaxed, in the same magnetic order, the pressure changes by +2.88 and −2.58 GPa, which is a bulk modulus of 136 GPa. Each 1% of volume changes a by 0.37% and c by 0.27%.", "The r²SCAN+U gap changes by −5 meV when squeezed and by −4 meV when stretched. Those make no single slope. The squeezed side alone gives a dE/d ln V of 0.26 eV and the stretched side −0.21, and neither counts as a result.", "The least direct gap changes by −18 meV when squeezed and by +8 meV when stretched. Those make no single slope. The squeezed side alone gives a dE/d ln V of 0.89 eV and the stretched side 0.38, and neither counts as a result.", "The integral of the spin density's size, which is 1.12 μB per atom, changes by −0.16% when squeezed and by +0.17% when stretched, so d ln m/d ln V is 0.08.", "The remaining notes are on the crystal's structure and ground state.", "Another structure of this formula, one built by analogy with a form of Zn₂MnTa₂O₈, in space group C2/c, lies 19 meV per atom below the crystal."]}, "run_times": {"this_property": ["r²SCAN+U relaxation in a fixed cell, 5 runs (52 atoms, 4×4×4 k-mesh, spin-polarised): from 2.0 min (4 steps) to 4.4 min (7 steps) on 16 vCPUs (AMD EPYC), summing to 15 min.", "r²SCAN+U single point with band energies, 3 runs (52 atoms, 4×4×4 k-mesh, spin-polarised): from 52 s (bands at 9 k-points) to 1.9 min (bands at 31 k-points) on 16 vCPUs (AMD EPYC), summing to 4.2 min.", "Together these used 5.2 vCPU-hours."]}}